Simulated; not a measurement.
{"formula": "YPd7As2", "space_group": "I4/mmm", "property": "Bader charges", "method": {"name": "r²SCAN, with Bader's analysis of the density", "program": "our DFT code", "known_error": "In our tests on over 100 crystals, our DFT code's and VASP's mean charges of an element differed by 0.01 e in the median, and by about 0.3 e at most, in perchlorates, where our DFT code's match a calculation with all the electrons."}, "notes": ["Sites are numbered by element in the order of the structure's list, and are given only where an element's atoms differ by 0.05 e or more.", "A Bader charge is not an oxidation state: in a salt it's usually smaller, and in an alloy it also counts how the atoms share the space.", "Our own script averages the atoms' charges, and gives any maximum of the density on a bond between two like atoms of a non-metal or metalloid to those atoms.", "Electrons between the atoms, as in an electride, count as an atom's unless the density has a maximum there."], "structure": {"cell": {"a": 4.102, "c": 20.137}, "sites": [["Y", "2a", 0, 0, 0], ["Pd", "2b", 0, 0, 0.5], ["Pd", "4d", 0, 0.5, 0.25], ["Pd", "8g", 0, 0.5, 0.1039], ["As", "4e", 0, 0, 0.326]], "relaxed_in": "r²SCAN", "starting_structure": "a calculated one from the Alexandria database"}, "values": {"mean_charges_e": {"Y": 1.76, "Pd": -0.29, "As": 0.13}, "charges_of_unlike_sites_e": {"Pd1": -0.58, "Pd2": -0.03, "Pd3": -0.35}, "mean_basin_volumes_Å3": {"Y": 13.3, "Pd": 18.1, "As": 14.9}}, "ground_state": {"method": "r²SCAN", "program": "our DFT code", "energy_above_hull_meV_per_atom": 23, "magnetic_order": "none"}, "run_times": {"this_property": ["Our DFT code, r²SCAN single point with Bader charges (10 atoms, 576 k-points): 27 s on 4 vCPUs (AMD EPYC)."]}}